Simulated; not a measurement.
{"formula": "AgAlBr2Cl2", "space_group": "P1", "property": "Bader charges", "method": {"name": "r²SCAN+rVV10, with Bader's analysis of the density", "program": "our DFT code", "known_error": "In our tests on over 100 crystals, our DFT code's and VASP's mean charges of an element differed by 0.01 e in the median, and by about 0.3 e at most, in perchlorates, where our DFT code's match a calculation with all the electrons."}, "notes": ["A Bader charge is not an oxidation state: in a salt it's usually smaller, and in an alloy it also counts how the atoms share the space.", "Our own script averages the atoms' charges, and gives any maximum of the density on a bond between two like atoms of a non-metal or metalloid to those atoms.", "The remaining notes are on the crystal's structure and ground state.", "r²SCAN+rVV10 puts Cu's and Ag's filled d levels too high, so such a compound's gap is typically 1 to 2 eV too narrow, and can close."], "values": {"mean_charges_e": {"Ag": 0.55, "Al": 2.41, "Br": -0.7, "Cl": -0.77}, "mean_basin_volumes_Å3": {"Ag": 24.0, "Al": 4.9, "Br": 38.4, "Cl": 33.5}}, "structure": {"cell": {"a": 5.706, "b": 5.743, "c": 6.602, "alpha": 114.73, "beta": 115.67, "gamma": 89.79}, "sites": [["Ag", "1a", 0, 0, 0], ["Al", "1a", 0.7616, 0.2467, 0.5046], ["Br", "1a", 0.4332, 0.867, 0.2682], ["Br", "1a", 0.6116, 0.571, 0.7406], ["Cl", "1a", 0.1189, 0.1665, 0.7403], ["Cl", "1a", 0.8422, 0.3717, 0.2719]], "relaxed_in": "r²SCAN+rVV10", "starting_structure": "a calculated one from the Open Quantum Materials Database"}, "ground_state": {"method": "r²SCAN+rVV10", "program": "our DFT code", "energy_above_hull_meV_per_atom": 32, "magnetic_order": "none"}, "run_times": {"this_property": ["Our DFT code, r²SCAN+rVV10 single point with Bader charges (6 atoms, 280 k-points): 17 s on 16 vCPUs (Intel Xeon)."]}}